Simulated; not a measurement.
{"formula": "BaInAlF6", "space_group": "P3m1", "property": "relaxed structure and formation energy", "method": {"name": "r²SCAN", "program": "dft", "known_error": "On oxides and halides in our tests, it missed measured formation enthalpies by 0.07 eV per atom and volumes by 1% on average. Its competing phases and elements may have used any of our builds. Put on one zero, their energies agreed within 0.13 meV per atom in nine of ten, but about one magnetic run in fifty ended in another state."}, "notes": ["A learned potential took the relaxation's first steps, and DFT finished it. No distortion of lower symmetry was looked for, except any that an order of spins or orbitals brings, so the crystal may be unstable against one.", "The hull is built from a list of measured and predicted phases of these elements, in the same method. Most of those were relaxed by a learned potential and then loosely by DFT, which in a few left the potential's cell as it was.", "A label such as F1 counts that element's sites, in the structure's order.", "The formation energy is relative to bcc Ba, tetragonal In, fcc Al and F₂ molecules.", "Our list of phases has no other structure of this formula, so none was compared.", "The gap of a halide in r²SCAN is typically 25 to 35% too narrow, by our tests."], "values": {"formation_energy_eV_per_atom": -3.531, "energy_above_hull_meV_per_atom": 50, "cohesive_energy_eV_per_atom": 5.01, "band_gap_eV": 4.47, "gap_is_direct": false, "least_direct_gap_eV": 4.78, "density_g_per_cm3": 5.0, "volume_Å3_per_atom": 14.5, "magnetic_order": "none", "dimensions_of_bonding": 3, "is_polar": true, "nearest_neighbours_Å": {"Al–F": 1.81, "In–F": 2.68, "Ba–F": 2.77}, "neighbours": {"Ba": "12 F (3 at 2.77, 6 at 2.88 and 3 at 3.09 Å) [BaF₁₂ anticuboctahedron]", "In": "9 F (3 at 2.68 and 6 at 2.82 Å) [3 more F at 3.24 Å]", "Al": "6 F (3 at 1.81 and 3 at 1.82 Å) [AlF₆ octahedron, angles 88 to 94°]", "F1": "1 Al at 1.82 Å, 1 In at 2.68 Å and 2 Ba at 2.88 Å", "F2": "1 Al at 1.81 Å, 2 Ba at 2.77 and 3.09 Å and 2 In at 2.82 Å"}, "shortest_distances_of_other_pairs_Å": {"In–Al": 3.4, "Ba–Al": 3.63, "Ba–In": 3.91}, "lowest_mixture_of_other_formulas": [{"formula": "BaAlF5", "space_group": "P2_12_12_1", "share_of_atoms": 0.778, "formation_energy_eV_per_atom": -4.069, "structure_is_from": "the Materials Project"}, {"formula": "InF2", "space_group": "C2/c", "share_of_atoms": 0.167, "formation_energy_eV_per_atom": -2.498, "structure_is_from": "Alexandria"}, {"formula": "In", "share_of_atoms": 0.056}], "energy_above_that_mixture_meV_per_atom": 50}, "structure": {"cell": {"a": 5.639, "c": 4.739}, "sites": [["Ba", "1a", 0, 0, 0], ["In", "1b", "1/3", "2/3", 0.4555], ["Al", "1c", "2/3", "1/3", 0.6624], ["F", "3d", 0.514, 0.486, 0.8815], ["F", "3d", 0.8236, 0.1764, 0.4579]], "relaxed_in": "r²SCAN", "before_relaxation": {"source": "a calculated one from the Alexandria database", "space_group": "P3m1", "cell": {"a": 5.721, "c": 4.832}, "sites": [["Ba", "1a", 0, 0, 0], ["In", "1b", "1/3", "2/3", 0.4519], ["Al", "1c", "2/3", "1/3", 0.6592], ["F", "3d", 0.5144, 0.4856, 0.8779], ["F", "3d", 0.8233, 0.1767, 0.4552]]}}, "notes_on_the_results": {"notes": ["Through its 12 F, Ba shares faces with 2 Ba, 3 In and 3 Al, edges with 3 In, and corners with 6 Ba and 3 Al. Through its 9 F, In shares faces with 3 Ba and 3 Al, edges with 3 Ba, and corners with 6 In. Through its 6 F, Al shares faces with 3 Ba and 3 In, and corners with 3 Ba.", "No moments survive from a start with parallel spins.", "The band gap is indirect, from H to A. The least direct gap lies at M."]}, "run_times": {"relaxation_and_ground_state": ["The learned potential PET-MAD, first guess at the structure, which DFT may not use (9 atoms): 15 s on 4 vCPUs (AMD EPYC).", "r²SCAN single point, 2 runs (9 atoms): 13 s (80 k-points, spin-polarised) and 16 s (384 k-points) on 4 vCPUs (AMD EPYC).", "r²SCAN relaxation (9 atoms, 80 k-points, 6 steps): 14 s on 4 vCPUs (AMD EPYC).", "r²SCAN single point with band energies, 2 runs (9 atoms, 80 k-points): 9 s (bands at 25 k-points) and 13 s (bands at 75 k-points) on 4 vCPUs (AMD EPYC).", "Together these used 5.3 vCPU-minutes."]}}